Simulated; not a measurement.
{"series": "Ions by the loss of NMe2 from Sn(iPr)(NMe2)ₙ, in the gas", "what_changes": "the number of NMe2 ligands, n", "about": "These values are gathered from the members' own records, and the series may have further members that aren't given here. A pair of members is compared in the methods that have both. The methods disagree on it if two put it in opposite orders, each by more than any stated margin, and it's otherwise too close to tell if one is within that margin. Signs are counted likewise. A percentage is null where the mean size is within the margin. Agreement between methods doesn't show that they're right.", "quantities": [{"quantity": "the threshold at 0 K of dissociative attachment, with the electron on what is lost, in eV", "methods_and_checks": ["A threshold is the least energy that an electron has to bring for the parts at rest, with no barrier or resonance calculated, and a negative one means that the step gives out energy. Single points in PySCF, in a triple-zeta basis with diffuse functions (quadruple zeta for CCSD(T)), on ωB97X-D3(BJ) structures, with a shared spin–orbit shift and, unless the value is vertical, zero-point energy. A member may never have been made. Each ion has the lowest form that any start reached. Other isomers weren't searched for, and may lie lower. Thresholds of attachment aren't checked against measurements."], "members": [{"member": "e⁻ + Sn(iPr)(NMe2) → Sn(iPr) + NMe2⁻", "ωB97M-V": 2.22, "PBE0-D3(BJ)": 2.21, "r²SCAN-D4": 2.17, "B2GP-PLYP-D3(BJ)": 2.33, "CCSD(T)": 2.33}, {"member": "e⁻ + Sn(iPr)(NMe2)2 → Sn(iPr)(NMe2) + NMe2⁻", "ωB97M-V": 0.64, "PBE0-D3(BJ)": 0.7, "r²SCAN-D4": 0.7, "B2GP-PLYP-D3(BJ)": 0.63}, {"member": "e⁻ + Sn(iPr)(NMe2)3 → Sn(iPr)(NMe2)2 + NMe2⁻", "ωB97M-V": 2.06, "PBE0-D3(BJ)": 1.92, "r²SCAN-D4": 1.66, "B2GP-PLYP-D3(BJ)": 2.07}], "agreement": {"margin": 0.05, "all methods": {"on_each_member's_sign": {"agree": 3, "disagree": 0}, "on_each_pair's_order": {"agree": 3, "disagree": 0}}, "PBE0-D3(BJ) against ωB97M-V": {"on_each_member's_sign": {"agree": 3, "disagree": 0}, "on_each_pair's_order": {"agree": 3, "disagree": 0}, "mean_difference": -0.03, "mean_absolute_difference_as_percent_of_the_mean_size": 4.3, "mean_absolute_difference_in_changes_between_members_as_percent_of_their_mean_size": 12.7}, "r²SCAN-D4 against ωB97M-V": {"on_each_member's_sign": {"agree": 3, "disagree": 0}, "on_each_pair's_order": {"agree": 3, "disagree": 0}, "mean_difference": -0.13, "mean_absolute_difference_as_percent_of_the_mean_size": 10.4, "mean_absolute_difference_in_changes_between_members_as_percent_of_their_mean_size": 29.1}, "B2GP-PLYP-D3(BJ) against ωB97M-V": {"on_each_member's_sign": {"agree": 3, "disagree": 0}, "on_each_pair's_order": {"agree": 3, "disagree": 0}, "mean_difference": 0.0367, "mean_absolute_difference_as_percent_of_the_mean_size": 2.6, "mean_absolute_difference_in_changes_between_members_as_percent_of_their_mean_size": 7.6}}}, {"quantity": "the threshold at 0 K of dissociative ionisation, in eV", "methods_and_checks": ["A threshold is the least energy that an electron has to bring for the parts at rest, with no barrier or resonance calculated, and a negative one means that the step gives out energy. Single points in PySCF, in a triple-zeta basis with diffuse functions (quadruple zeta for CCSD(T)), on ωB97X-D3(BJ) structures, with a shared spin–orbit shift and, unless the value is vertical, zero-point energy. A member may never have been made. Each ion has the lowest form that any start reached. Other isomers weren't searched for, and may lie lower. The check that follows covers only the members that are marked as within it. On 16 measured thresholds of dissociative ionisation (of halomethanes, three hydrides and three carbonyls), ωB97M-V is off by a mean of 0.25 eV (2.1%), which passes the limit of 3% that was set beforehand, as do its trends."], "members": [{"member": "e⁻ + Sn(iPr)(NMe2) → Sn(iPr)⁺ + NMe2 + 2 e⁻", "ωB97M-V": 9.23, "PBE0-D3(BJ)": 9.18, "r²SCAN-D4": 9.2, "B2GP-PLYP-D3(BJ)": 9.34, "CCSD(T)": 9.45}, {"member": "e⁻ + Sn(iPr)(NMe2)2 → Sn(iPr)(NMe2)⁺ + NMe2 + 2 e⁻", "ωB97M-V": 8.35, "PBE0-D3(BJ)": 8.17, "r²SCAN-D4": 8.09, "B2GP-PLYP-D3(BJ)": 8.25}, {"member": "e⁻ + Sn(iPr)(NMe2)3 → Sn(iPr)(NMe2)2⁺ + NMe2 + 2 e⁻", "ωB97M-V": 8.51, "PBE0-D3(BJ)": 8.29, "r²SCAN-D4": 8.16, "B2GP-PLYP-D3(BJ)": 8.41}], "agreement": {"margin": 0.05, "all methods": {"on_each_member's_sign": {"agree": 3, "disagree": 0}, "on_each_pair's_order": {"agree": 3, "disagree": 0}}, "PBE0-D3(BJ) against ωB97M-V": {"on_each_member's_sign": {"agree": 3, "disagree": 0}, "on_each_pair's_order": {"agree": 3, "disagree": 0}, "mean_difference": -0.15, "mean_absolute_difference_as_percent_of_the_mean_size": 1.7, "mean_absolute_difference_in_changes_between_members_as_percent_of_their_mean_size": 19.3}, "r²SCAN-D4 against ωB97M-V": {"on_each_member's_sign": {"agree": 3, "disagree": 0}, "on_each_pair's_order": {"agree": 3, "disagree": 0}, "mean_difference": -0.213, "mean_absolute_difference_as_percent_of_the_mean_size": 2.5, "mean_absolute_difference_in_changes_between_members_as_percent_of_their_mean_size": 36.4}, "B2GP-PLYP-D3(BJ) against ωB97M-V": {"on_each_member's_sign": {"agree": 3, "disagree": 0}, "on_each_pair's_order": {"agree": 3, "disagree": 0}, "mean_difference": -0.03, "mean_absolute_difference_as_percent_of_the_mean_size": 1.2, "mean_absolute_difference_in_changes_between_members_as_percent_of_their_mean_size": 23.9}}}, {"quantity": "the threshold at 0 K of dissociative attachment, with the electron on what remains, in eV", "methods_and_checks": ["A threshold is the least energy that an electron has to bring for the parts at rest, with no barrier or resonance calculated, and a negative one means that the step gives out energy. Single points in PySCF, in a triple-zeta basis with diffuse functions (quadruple zeta for CCSD(T)), on ωB97X-D3(BJ) structures, with a shared spin–orbit shift and, unless the value is vertical, zero-point energy. A member may never have been made. Each ion has the lowest form that any start reached. Other isomers weren't searched for, and may lie lower. Thresholds of attachment aren't checked against measurements."], "members": [{"member": "e⁻ + Sn(iPr)(NMe2) → Sn(iPr)⁻ + NMe2", "ωB97M-V": 1.73, "PBE0-D3(BJ)": 1.54, "r²SCAN-D4": 1.39, "B2GP-PLYP-D3(BJ)": 1.82, "CCSD(T)": 1.78}, {"member": "e⁻ + Sn(iPr)(NMe2)2 → Sn(iPr)(NMe2)⁻ + NMe2", "ωB97M-V": 0.54, "PBE0-D3(BJ)": 0.49, "r²SCAN-D4": 0.43, "B2GP-PLYP-D3(BJ)": 0.59}, {"member": "e⁻ + Sn(iPr)(NMe2)3 → Sn(iPr)(NMe2)2⁻ + NMe2", "ωB97M-V": 0.51, "PBE0-D3(BJ)": 0.45, "r²SCAN-D4": 0.21, "B2GP-PLYP-D3(BJ)": 0.57}], "agreement": {"margin": 0.05, "all methods": {"on_each_member's_sign": {"agree": 3, "disagree": 0}, "on_each_pair's_order": {"agree": 2, "disagree": 0, "too_close_to_tell": 1}}, "PBE0-D3(BJ) against ωB97M-V": {"on_each_member's_sign": {"agree": 3, "disagree": 0}, "on_each_pair's_order": {"agree": 2, "disagree": 0, "too_close_to_tell": 1}, "mean_difference": -0.1, "mean_absolute_difference_as_percent_of_the_mean_size": 10.8, "mean_absolute_difference_in_changes_between_members_as_percent_of_their_mean_size": 11.5}, "r²SCAN-D4 against ωB97M-V": {"on_each_member's_sign": {"agree": 3, "disagree": 0}, "on_each_pair's_order": {"agree": 2, "disagree": 0, "too_close_to_tell": 1}, "mean_difference": -0.25, "mean_absolute_difference_as_percent_of_the_mean_size": 27.0, "mean_absolute_difference_in_changes_between_members_as_percent_of_their_mean_size": 18.9}, "B2GP-PLYP-D3(BJ) against ωB97M-V": {"on_each_member's_sign": {"agree": 3, "disagree": 0}, "on_each_pair's_order": {"agree": 2, "disagree": 0, "too_close_to_tell": 1}, "mean_difference": 0.0667, "mean_absolute_difference_as_percent_of_the_mean_size": 7.2, "mean_absolute_difference_in_changes_between_members_as_percent_of_their_mean_size": 3.3}}}]}